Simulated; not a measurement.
{"formula": "Ti2F13", "space_group": "P-1", "property": "Bader charges", "method": {"name": "r²SCAN+rVV10, with Bader's analysis of the density", "program": "our DFT code", "known_error": "In our tests on over 100 crystals, our DFT code's and VASP's mean charges of an element differed by 0.01 e in the median, and by about 0.3 e at most, in perchlorates, where our DFT code's match a calculation with all the electrons."}, "notes": ["Sites are numbered by element in the order of the structure's list, and are given only where an element's atoms differ by 0.05 e or more.", "A Bader charge is not an oxidation state: in a salt it's usually smaller, and in an alloy it also counts how the atoms share the space.", "Our own script averages the atoms' charges, and gives any maximum of the density on a bond between two like atoms of a non-metal or metalloid to those atoms.", "Electrons between the atoms, as in an electride, count as an atom's unless the density has a maximum there.", "The remaining notes are on the crystal's structure and ground state.", "DFT overbinds the F₃⁻ ion. In our test of the free ion, F⁻ and F₂ bind by 1.03 eV in CCSD(T), but by 1.76 in r²SCAN and 1.24 in HSE06. So a crystal that holds it can seem more stable than it is, by about that difference for each ion. In our tests on three salts of Br₃⁻ and I₃⁻, which are measured from the solid halogens, r²SCAN and HSE06 differed by under 0.1 eV, against 0.6 to 0.7 for those of F₃⁻.", "r²SCAN+rVV10 can give a metal moments that are too large, or that the real one lacks, and can choose the wrong order."], "caution": "The crystal's structure or ground state is in some doubt; see the notes after the results.", "structure": {"cell": {"a": 4.959, "b": 6.098, "c": 7.604, "alpha": 67.86, "beta": 79.38, "gamma": 78.91}, "sites": [["Ti", "2i", 0.2046, 0.8227, 0.4076], ["F", "1a", 0, 0, 0], ["F", "2i", 0.0361, 0.1108, 0.1603], ["F", "2i", 0.0957, 0.6307, 0.3188], ["F", "2i", 0.1762, 0.1173, 0.4698], ["F", "2i", 0.3494, 0.6312, 0.6142], ["F", "2i", 0.3823, 0.5369, 0.052], ["F", "2i", 0.5055, 0.9093, 0.2431]], "relaxed_in": "r²SCAN+rVV10", "starting_structure": "a calculated one from the Alexandria database"}, "values": {"mean_charges_e": {"Ti": 2.49, "F": -0.38}, "charges_of_unlike_sites_e": {"F1": 0.1, "F2": -0.23, "F3": -0.58, "F4": -0.69, "F5": -0.57, "F6": 0.07, "F7": -0.54}, "mean_basin_volumes_Å3": {"Ti": 6.8, "F": 14.4}}, "ground_state": {"method": "r²SCAN+rVV10", "program": "our DFT code", "energy_above_hull_meV_per_atom": 142, "magnetic_order": "ferromagnetic", "kind_of_order_is_decided_in_this_method": false}, "notes_on_the_results": {"notes": ["The basins leave out 3% of the cell, where the density is under 0.001 electrons per bohr³.", "The remaining notes are on the crystal's structure and ground state.", "The magnetic order is undecided, since the lowest states are too close to rank with confidence.", "The crystal's carriers and moments are those of holes in its anions' p bands. A functional without exact exchange spreads such holes too far, and so can a hybrid on the same symmetric structure. A real crystal would probably trap them, on single anions or in bonds between two, and not be a magnetic metal."]}, "run_times": {"this_property": ["Our DFT code, r²SCAN+rVV10 single point with Bader charges (15 atoms, 480 k-points, spin-polarised): 93 s on 16 vCPUs (AMD EPYC)."]}}